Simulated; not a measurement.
{"material": "amorphous Al₇₈Si₂₂ oxide", "nominal_atomic_percent": {"Al": 29.89, "O": 61.69, "Si": 8.43}, "how_its_cells_were_made": "The learned potential PET-MAD-S 1.6 cooled 6 melts of about 100 atoms (starting temperature 3600 to 4400 K) at 79 to 97 K/ps, with its pressure corrected to DFT's, to 45% of their starting temperature, and then to 300 K in a few ps. VASP, in r²SCAN+rVV10 without spin, then relaxed each glass's atoms and volume at 0 K. Springs kept the hot anions from pairing. So fast a quench leaves more disorder than a real glass has, and the composition may really crystallise or unmix.", "cell": "Number 2 of 6. One cell's values scatter about the glass's.", "atoms_in_the_cell": {"Al": 30, "O": 63, "Si": 9}, "structure": {"method": "A learned potential's quench, last relaxed in r²SCAN+rVV10 by our DFT code.", "cubic_cell_side_angstrom": 10.518, "positions_angstrom": {"Al": [[2.53, 5.12, 2.48], [9.8, 9.8, 7.9], [6.53, 2.74, 7.33], [3.31, 1.19, 8.12], [8.26, 6.24, 0.07], [3.71, 3.19, 10.46], [2.25, 8.94, 9.32], [5.94, 7.75, 5.08], [4.35, 8.55, 7.12], [10.29, 7.15, 8.46], [9.81, 0.26, 4.79], [5.14, 3.23, 2.03], [4.8, 0.43, 0.21], [7.64, 6.16, 7.44], [5.63, 7.22, 9.47], [4.94, 5.49, 6.94], [8.92, 8.08, 5.75], [0.65, 6.85, 0.92], [8.27, 0.46, 0.13], [3.58, 8.25, 1.12], [5.24, 0.48, 6.22], [10.33, 0.56, 2.03], [6.78, 10.04, 8.63], [1.99, 9.72, 3.12], [1.25, 3.99, 10.47], [4.66, 0.24, 3.12], [2.87, 5.83, 8.37], [7.49, 4.56, 2.46], [8.74, 7.07, 2.97], [3.47, 3.32, 5.95]], "O": [[6.43, 0.04, 10.28], [6.23, 10.02, 2.78], [1.93, 8.26, 4.08], [3.59, 6.55, 2.15], [8.25, 8.57, 3.88], [8.71, 10.17, 1.7], [6.63, 3.03, 3.07], [0.22, 10.11, 3.47], [4.67, 2.27, 6.97], [4.73, 7.03, 6.16], [1.93, 2.38, 0.23], [0.57, 8.75, 8.66], [7.2, 2.67, 5.71], [9.2, 5.5, 7.81], [5.75, 8.61, 8.36], [2.77, 4.47, 9.63], [7.23, 6.55, 9.21], [5.8, 5.08, 2.16], [2.23, 2.2, 7.14], [2.69, 0.71, 3.81], [7.87, 7.12, 1.47], [10.17, 1.01, 0.21], [0.53, 1.47, 5.28], [7.91, 4.54, 0.62], [8.5, 10.09, 9.08], [2.38, 3.16, 4.57], [6.5, 4.79, 7.1], [10.46, 3.82, 9.4], [7.39, 7.14, 5.93], [3.82, 9.48, 10.34], [2.0, 7.82, 0.31], [3.49, 3.8, 1.76], [7.81, 2.04, 0.72], [8.34, 0.67, 4.0], [8.5, 5.43, 3.47], [0.54, 2.07, 2.76], [5.24, 7.42, 0.7], [5.79, 7.32, 3.44], [6.55, 0.73, 7.4], [1.47, 10.43, 1.35], [10.39, 0.98, 7.75], [1.98, 0.28, 9.22], [10.19, 7.11, 5.05], [3.67, 9.37, 2.48], [7.34, 3.03, 8.83], [3.01, 7.8, 8.16], [4.15, 1.68, 9.59], [9.49, 9.73, 6.1], [1.22, 5.2, 1.21], [5.41, 9.32, 5.65], [4.9, 3.84, 4.88], [1.05, 5.85, 8.11], [9.01, 7.93, 7.58], [9.93, 6.71, 10.19], [3.33, 4.8, 6.92], [0.09, 3.54, 6.78], [4.66, 6.0, 8.69], [5.56, 3.42, 0.26], [3.83, 10.31, 7.22], [1.64, 5.65, 3.85], [4.67, 1.42, 1.74], [0.0, 7.29, 2.51], [5.26, 1.27, 4.55]], "Si": [[0.89, 7.06, 4.0], [7.77, 9.99, 3.08], [5.24, 6.58, 2.17], [1.28, 0.9, 0.04], [1.59, 1.93, 3.97], [10.46, 4.56, 7.99], [7.18, 3.21, 10.38], [0.63, 2.02, 6.85], [6.08, 2.75, 4.61]]}}, "density": {"method": "The volume that VASP's r²SCAN+rVV10 gave after the learned potential's quench.", "known_error": "It was 4% from the measured density (root mean square) in 45 oxide glasses and dense films.", "g_per_cm3": 2.95}, "thermal_conductivity": {"method": "Calculated by the harmonic theory of Allen and Feldman, in r²SCAN+rVV10 without spin, by our plane-wave PAW DFT code. That relaxed the cell's atoms again at its volume, to 0.003 eV/Å, and found its force constants by perturbation theory, at 500 eV and Γ. They were interpolated to 4×4×4 wavevectors, with the long-ranged forces of the Born charges. A mode's diffusivity sums its couplings to the others by the heat flux, and we gave that sum's delta function a Gaussian's standard deviation of 1.5 meV, which is four spacings of the lower half of the modes. The modes have Bose–Einstein statistics, and the structure is frozen at every temperature. Anharmonicity, the long free paths of sound waves, any electrons' heat and a film's interfaces are left out.", "known_error": "It usually reads low, and it failed its check on films. For about 55 bulk oxide glasses at room temperature, it gave a median 0.8 of the measured value, and 0.65 to 1.1 for eight in ten. About a quarter of those were measured as diffusivities, which we multiplied by our own heat capacities. For 19 oxide and nitride films the median was 0.8 too, but that range was 0.5 to 1.6, and it predicted the changes between one laboratory's films no better than assuming none. In–Zn and In–Ga–Zn oxides read 0.45 to 0.75, and no oxide of Hf or Zr could be checked. Other temperatures are nearly unchecked, and the cold values can be much lower still, as Si₃N₄'s was at 100 K.", "at_300_k_w_per_m_k": 1.23, "along_x_y_and_z_at_300_k_w_per_m_k": [1.22, 1.29, 1.16], "by_temperature_w_per_m_k": {"100 K": 0.488, "150 K": 0.758, "200 K": 0.963, "250 K": 1.11, "300 K": 1.23, "400 K": 1.37, "500 K": 1.46, "600 K": 1.51}}, "dielectric_response": {"method": "Perturbation theory in r²SCAN+rVV10 by our DFT code, on a shifted 2×2×2 mesh, with the ions' part from the harmonic modes at Γ. One soft mode can dominate that part in a cell.", "known_error": "These weren't themselves checked against measurements. In 356 oxide cells both constants were a median 2% above those of a method in VASP, whose static constant erred by about 25% against measured oxides. That one was 1.6 to 1.8 times too high for five of nine films with much La or Zr, and only 0.4 to 0.6 of the four highest measured constants, those of Nb₂O₅, SrTa₂O₆, LaLuO₃ and a bismuth borate.", "electronic_dielectric_constant": 2.65, "static_dielectric_constant": 8.79, "mean_born_charges_e": {"Al": 2.76, "O": -1.76, "Si": 3.12}}, "run_times": ["r²SCAN+rVV10 relaxation, perturbation theory with a field and Allen–Feldman sums in our DFT code (102 atoms): 322 s on 16 vCPUs (AMD EPYC)."]}